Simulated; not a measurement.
{"formula": "Ga4As3P", "space_group": "P-43m", "property": "band gap under pressure", "method": {"name": "r²SCAN, from cells of slightly less and more volume with the shape and atoms relaxed, at 0 K", "program": "dft", "known_error": "In our tests of r²SCAN on nine mostly stiff crystals without moments, the gap's dE/d ln V was on average 1.0 eV from the measured one and its dE/dP 7 meV per GPa, though a soft crystal's error per GPa can be many times that."}, "notes": ["The remaining notes are on the crystal's structure and ground state.", "The gap in r²SCAN is typically 20 to 30% too narrow, by our tests."], "structure": {"cell": {"a": 5.611}, "sites": [["Ga", "4e", 0.2457, 0.2457, 0.2457], ["As", "3c", 0, 0.5, 0.5], ["P", "1a", 0, 0, 0]], "relaxed_in": "r²SCAN", "starting_structure": "an ordered model of a disordered alloy, made by putting other elements into a structure from the Materials Project or the Crystallography Open Database and relaxing it with the learned potential PET-OMat"}, "values": {"gap_slope_with_pressure_meV_per_GPa": 106, "gap_slope_with_log_volume_eV": -8.06, "least_direct_gap_slope_with_log_volume_eV": -8.06, "hydrostatic_bulk_modulus_GPa": 76.1}, "ground_state": {"method": "r²SCAN", "program": "dft", "energy_above_hull_meV_per_atom": 5, "band_gap_eV": 1.28, "magnetic_order": "none"}, "notes_on_the_results": {"notes": ["With 2% less and more volume (steps of 0.02 in ln V), and the shape and atoms relaxed, the pressure changes by +1.59 and −1.45 GPa, which is a bulk modulus of 76.1 GPa.", "The r²SCAN gap changes by +161 meV when squeezed and by −161 meV when stretched, so dE/d ln V is −8.06 eV and dE/dP is 105.8 meV per GPa.", "The gap stays direct, so the least direct gap has nearly the same slope."]}, "run_times": {"this_property": ["r²SCAN relaxation in a fixed cell, 3 runs (8 atoms, 256 k-points): from 10 s (1 step) to 16 s (3 steps) on 4 vCPUs (AMD EPYC), summing to 37 s.", "r²SCAN single point with band energies, 3 runs (8 atoms, 54 k-points): from 7 s to 9 s (both of those: bands at 26 k-points) on 4 vCPUs (AMD EPYC), summing to 24 s.", "Together these used 4.1 vCPU-minutes."]}}